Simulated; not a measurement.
{"formula": "MgPdIr2O6", "space_group": "Cmmm", "property": "magnetic moments under pressure", "method": {"name": "r²SCAN, from cells of slightly less and more volume with the shape and atoms relaxed, at 0 K", "program": "The DFT code (and the DFT code for the ground state's spin–orbit coupling)", "known_error": "In our tests of r²SCAN on three strongly magnetic metals, the net moment's fall with pressure was within 12% of the measured one in two of them, but three times too small in YFe₂, and in 29 crystals whose d ln m/d ln V was 1 or more, another meta-GGA found no magnetic order in half, and typically differed by a factor of two in the rest."}, "notes": ["The values leave out spin–orbit coupling.", "The remaining notes are on the crystal's structure and ground state.", "Without a U, r²SCAN can turn an insulating oxide or halide with moments into a metal.", "The magnetic orders were compared without spin–orbit coupling, which is strong on Ir, and can change which is lowest.", "r²SCAN can give a metal moments that are too large, or that the real one lacks, and can choose the wrong order."], "structure": {"cell": {"a": 7.082, "b": 9.921, "c": 3.177}, "sites": [["Mg", "2a", 0, 0, 0], ["Pd", "2b", 0.5, 0, 0], ["Ir", "4f", 0.25, 0.25, 0.5], ["O", "4j", 0, 0.1515, 0.5], ["O", "8p", 0.2057, 0.3674, 0]], "relaxed_in": "r²SCAN", "starting_structure": "a calculated one from the Open Quantum Materials Database"}, "values": {"log_moment_slope_with_log_volume": null, "hydrostatic_bulk_modulus_GPa": 210}, "ground_state": {"method": "r²SCAN", "program": "The DFT code, and the DFT code for spin–orbit coupling, in r²SCAN's locally collinear form", "energy_above_hull_meV_per_atom": 91, "magnetic_order": "ferromagnetic"}, "notes_on_the_results": {"notes": ["With 2% less and more volume (steps of 0.02 in ln V), and the shape and atoms relaxed, in the same magnetic order, the pressure changes by +4.37 and −4.02 GPa, which is a bulk modulus of 210 GPa. Each 1% of volume changes a by 0.37%, b by 0.34% and c by 0.29%.", "The remaining notes are on the crystal's structure and ground state.", "Spin–orbit coupling takes the ground state's density of states at the Fermi level from 0.41 to 0.51 per eV per atom.", "Spin–orbit coupling takes the ground state's largest spin moment from 0.43 to 0.29 μB.", "The run with the coupling was started afresh, and also from larger moments. The starts ended within 0.1 meV per atom of each other, and the first is given.", "With spin–orbit coupling, Ir's spin density can point many ways within each atom, and r²SCAN has no unique form for that. The run with it takes the locally collinear form, which follows the spin's direction at each point. The gap and Ir's spin can depend strongly on that choice, and on the code. The projected form, which is the DFT code's default and takes only the spin along one axis, tends to give narrower gaps, and the multicollinear form wider ones. None is known to be the most accurate."]}, "run_times": {"this_property": ["r²SCAN relaxation in a fixed cell, 6 runs (10 atoms, 784 k-points, spin-polarised): from 15 s (2 steps) to 33 s (4 steps) on 16 vCPUs (AMD EPYC), summing to 2.6 min."]}}